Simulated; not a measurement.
{"formula": "Zr6NiAs2", "space_group": "P-62m", "property": "surface energy and work function", "of": {"face": "(1 0 -1 0)", "termination": "Zr, with As at 0.52 Å beneath it as cut"}, "method": {"name": "r²SCAN on a slab", "program": "dft", "known_error": "In our r²SCAN tests, work functions were 0.2 eV too low on average and up to 0.7 (37 faces of 16 crystals), and five elements' mean surface energies within 21% of measurement; compounds' are untested."}, "notes": ["The surface stress is rough: in our test on one face of a metal, it went from 0.8 to 1.9 N/m with the mesh and the thickness.", "The cut breaks 22.1 Zr–As (2.87 to 2.89 Å) and 14.8 Zr–Zr (3.12 Å) bonds per nm², for the two new faces together.", "The slab is bare and stoichiometric. A learned potential (PET-OMat) chose its cut and starting positions, from which r²SCAN relaxed it. A reconstruction may have been missed, and no other thickness was tried."], "structure": {"cell": {"a": 7.477, "c": 3.626}, "sites": [["Zr", "3f", 0.4131, 0, 0], ["Zr", "3g", 0.7528, 0, 0.5], ["Ni", "1a", 0, 0, 0], ["As", "2d", "1/3", "2/3", 0.5]], "relaxed_in": "r²SCAN", "starting_structure": "a calculated one from the Alexandria database", "slab": {"atoms": 18, "thickness_A": 13.0, "surface_cell": {"a": 3.63, "b": 7.48, "gamma": 90.0}}}, "values": {"surface_energy_J_per_m2": 1.67, "work_function_eV": 3.74, "tensile_surface_stress_averaged_over_directions_N_per_m": -0.1, "outer_atoms_move_out_from_slab_middle_A": {"Zr": -0.3}}, "ground_state": {"method": "r²SCAN", "program": "dft", "energy_above_hull_meV_per_atom": 2, "magnetic_order": "none"}, "run_times": {"this_property": ["The learned potential PET-OMat, first guess at the structure, which DFT may not use (9 atoms): 7 s on 4 vCPUs (Intel Xeon).", "The learned potential PET-OMat, screening and relaxations of candidate slabs, 3 runs (at most 112 atoms): from 28 s (1 face) to 4.3 min (9 faces) on 16 vCPUs (AMD EPYC), summing to 5.6 min.", "r²SCAN relaxation in a fixed cell, 3 runs (cell with vacuum): from 19 s (27 atoms, 25 k-points, 6 steps) to 67 s (27 atoms, 30 k-points, 5 steps) on 16 vCPUs, summing to 1.9 min.", "r²SCAN single point, 3 runs (cell with vacuum): from 21 s (18 atoms, 120 k-points) to 1.7 min (27 atoms, 75 k-points) on 16 vCPUs, summing to 2.8 min.", "r²SCAN single point, 3 runs (9 atoms): from 52 s (1,152 k-points) to 3.3 min (1,350 k-points) on 4 vCPUs (Intel Xeon), summing to 7.4 min.", "Together these used 3.2 vCPU-hours.", "These runs were for 3 cuts of its faces together."]}}